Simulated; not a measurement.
{"step": "IrCp(CO)2* → Ir(cyclo[CCHCHCHCH])(CO)2* + H*", "covered_by": "NH*, 6 in the cell, or 3.7 a nm²", "abbreviations": {"Cp": "cyclopentadienyl, C5H5"}, "face": "Ir(111)", "about": "Part of a network of reactions for the thermal atomic layer deposition of Ir on itself. The slab was cut from the crystal at rev-vdW-DF2's lattice (a = 3.859 Å), and is 11.1 Å thick, with its lowest 67% of atoms held. In rev-vdW-DF2's tests of this slab with Cl, CO and an adatom, a finer k-mesh than the energies' moved an energy of adsorption by up to 0.02 eV (1.0%), a wider cell (where the site was the same) by 0.05 eV (2.3%), and more held layers by 0.06 eV (2.9%), where the percentages are of those energies' mean size.", "method": "Plane-wave PAW DFT in our DFT code. rev-vdW-DF2 made the structures and vibrations, from starts that learned potentials proposed, and r²SCAN+rVV10, optB88-vdW and RPBE are single points on those structures. optB88-vdW is close kin to rev-vdW-DF2, so their agreement shows little. RPBE has no dispersion, so it binds large fragments too weakly, to the slab and to each other. A star marks what is adsorbed. Energies are electronic, with no zero-point energy unless they say so. PET-MAD ran with D3 dispersion. The slab is Ir150, with its lowest 100 atoms held, in a cell of 1.61 nm² by 30 Å, with a dipole correction. Its k-mesh is 2×2 shifted for structures and 3×3 shifted for energies, which are extrapolated from a Gaussian smearing of 0.2 eV. Each energy had a search for lower electronic states. rev-vdW-DF2's also tested for a magnet, and the other methods have spin only where it found one. In a bond or a structure the slab's atoms are marked (s) and the layer's (l), and z is from the slab's highest atom under the layer alone. Atoms count as bonded within 1.22 times the sum of their covalent radii plus 0.1 Å, and hollows of different stacking aren't told apart. Wavenumbers are with the slab held still, so by the reduced mass the stretch of a bond to one of its atoms is too low, by up to about half where that atom is much the lighter. The layer is held still too, so the stretch of a heavy atom's bond to one of its light atoms can be several times too low. The layer's copies are spectators, and whatever the equation names is added to them. Every structure has that same count, which stay whole on the slab but are arranged anew, and its energy is taken against the layer alone, as its own search arranged it, which needn't be the lowest way. What is added can squeeze the spectators into the rest of a small cell, which can cost more than on a wide face at this coverage. Only a metal atom that is added, bare or in a complex, may bond to spectators, and not if one of its ligands is their like. Any other bond to one counts as another species, and so as another step. Whether such a layer would form, or last at a process's temperature, isn't tested here. Each reactant and product is at its lowest found, in a cell of its own with the whole layer. But IrCp(CO)2* was sought by landing the free molecule, so a lower form may lie behind a barrier. A path may pass through such a form, and the values still count from the given one.", "the_layer_alone_in_rev-vdW-DF2": {"copies_by_their_bonds": {"N to 3 Ir": 6}}, "search": "The learned potential PET-MAD began 18 scans and 40 guesses with the bonds half made, tried tops in 64 further arrangements of the spectators, and refined the lowest. DFT tried 3 of its lowest paths, and a lower one may exist. Moves between sites, of the spectators too, are taken to be faster than the step.", "known_errors": ["Against 15 barriers of small molecules on Ru, Rh, Ir and NiAl, derived from measurements (three are those of functionals that match molecular beams, one of them RPBE), the mean absolute error was 0.41 eV (46% of the mean size) in rev-vdW-DF2, 0.50 (55%) in r²SCAN+rVV10, 0.35 (39%) in optB88-vdW and 0.16 (18%) in RPBE. On average rev-vdW-DF2 put the 7 from the gas 0.56 eV (77%) too low, the 5 splittings on the surface 0.29 eV (31%) too low and the 3 recombinations 0.28 eV (22%) too high. In rev-vdW-DF2, 29 differences between them of over 0.2 eV (0.87 on average) were 58% off, and 86% had the right sign. So rev-vdW-DF2 missed our pass mark (0.2 eV and 25%, with differences under 50% off and 85% right in sign). RPBE met it. Trends between faces are barely tested. No measured case had a halogen, a precursor or a large ligand, or was on Mo or a silicide.", "In all 26 whole reactions that were checked against tabulated enthalpies (of metal halides, carbonyls and RuO₄), all four methods put the way from the gaseous precursor to the film too far uphill, by a mean 1.6 to 1.9 eV a molecule (47% to 57% of the mean size). Their spread doesn't show this error, and how it's shared among the steps is unknown.", "That check is of clean faces. Among spectators only two values were checked, water's binding among O on Ru and CO's barrier to burning among O on Rh (with 0.44 of a layer, against the measured 0.5), and the mean absolute error was 0.18 eV (20% of the mean size) in rev-vdW-DF2, 0.33 (37%) in r²SCAN+rVV10, 0.18 (21%) in optB88-vdW and 0.27 (30%) in RPBE. These are too few for a pass.", "A lower arrangement may exist. A fragment that is no step's reactant has seldom had such a start.", "Of 161 random states and tops on covered faces, a search twice as long from another seed found one lower by over 0.1 eV for 29 (18%), by 1.12 eV at most, and only a higher one for 25. It found one for 1 of the 2 that had none.", "In 14 random cases with no spin in the narrower cells, VASP's r²SCAN+rVV10 gave the saddles' heights over their two ends within 0.008 eV of this program's on average (1.0% of their mean size), and 0.04 eV at worst."], "outcome": "The top is a saddle that was converged on DFT's forces, with a negative curvature along its mode. DFT relaxations from its two sides gave the structures before and after it. Those could stop at 0.05 eV/Å, so either may be a shelf and no true minimum.", "top_above_the_reactants_eV": {"covered": {"rev-vdW-DF2": 0.87, "r²SCAN+rVV10": 0.79, "optB88-vdW": 0.99, "RPBE": 0.87, "range": "0.20 eV, 23% of their mean size (0.20 eV without RPBE)"}, "clean": {"rev-vdW-DF2": 0.69, "r²SCAN+rVV10": 0.62, "optB88-vdW": 0.8, "RPBE": 0.69}}, "top_above_the_free_molecule_eV": {"covered": {"rev-vdW-DF2": -2.05, "r²SCAN+rVV10": -2.64, "optB88-vdW": -1.85, "RPBE": 0.24, "range": "2.88 eV, 170% of their mean size (0.79 eV without RPBE)", "signs": "differ, but only by RPBE's"}, "clean": {"rev-vdW-DF2": -2.86, "r²SCAN+rVV10": -3.46, "optB88-vdW": -2.65, "RPBE": -0.68}}, "rise_of_the_top_from_the_clean_face_eV": {"rev-vdW-DF2": 0.81, "r²SCAN+rVV10": 0.82, "optB88-vdW": 0.8, "RPBE": 0.92, "range": "0.12 eV, 14% of their mean size (0.02 eV without RPBE)", "signs": "agree"}, "entrance": "PET-MAD pressed the molecule through the layer onto the slab and lifted it off in several ways, and DFT relaxed only the highest point of the lowest one or two, with the height of its centre held and springs that keep its bonds from stretching far, which can raise it. A point whose layer then moved by over 0.8 Å is passed over, so the easiest way in may be lower. It lay 3.9 Å from the slab, and at -0.34 eV against the free molecule in rev-vdW-DF2. So no clear barrier over the gas was seen, but the potential may hide one further in.", "rates": {"about": "By transition-state theory, at kT/h over the highest in free energy of the top and the two sides, with no tunnelling, diffusion or count of equivalent paths. Where two fragments meet, a constant is per site, and is to be multiplied by both coverages. The adsorbate's atoms vibrate harmonically on a rigid slab, with imaginary modes and those under 50 cm⁻¹ raised to that, which understates the entropy of what is loosely bound. They leave out the layer's own vibrations and the entropy of its arrangements. The products apart have no energy here, so no rise to them is counted.", "°C": [200, 300, 400], "forward": {"rev-vdW-DF2_zero_point_change_to_the_top_eV": -0.14, "rev-vdW-DF2_prefactor_over_the_top_at_300_°C_per_s": "1.1e+13", "log10_rate_constant_per_s": {"rev-vdW-DF2": [5.2, 6.6, 7.6], "r²SCAN+rVV10": [6.0, 7.3, 8.2], "optB88-vdW": [3.9, 5.6, 6.7], "RPBE": [5.1, 6.6, 7.6], "range": [2.1, 1.7, 1.5], "range_without_RPBE": [2.1, 1.7, 1.5]}}, "from_the_gas": {"about": "Of an ideal gas that is trapped at every collision, and then either leaves or takes this step, on 15 sites a nm². It assumes a free way to where the path begins, which may be a ready hole in the layer, so the real chance may be orders of magnitude lower.", "collisions_per_site_and_s_at_10_Pa": [4600.0, 4100.0, 3800.0], "log10_chance_per_collision_if_the_way_in_is_free": {"rev-vdW-DF2": [0.0, 0.0, 0.0], "r²SCAN+rVV10": [0.0, 0.0, 0.0], "optB88-vdW": [0.0, 0.0, 0.0], "RPBE": [-7.7, -7.4, -7.1], "range": [7.7, 7.4, 7.1], "range_without_RPBE": [0.0, 0.0, 0.0]}}}, "in_rev-vdW-DF2": {"apart": {"IrCp(CO)2*": "Ir to 3 Ir; C to 1 Ir (×5)"}, "along_the_path": {"before": {"eV_against_the_top_on_the_structures_mesh": -0.15, "parting_C4–H5_Å": 1.14, "bonded": "Ir to 3 Ir; C to 1 Ir (×3); C to 2 Ir"}, "top": {"eV_against_the_top_on_the_structures_mesh": 0.0, "parting_C4–H5_Å": 1.46, "bonded": "Ir to 3 Ir; C to 1 Ir (×3); C to 2 Ir; H to 1 Ir"}, "after": {"eV_against_the_top_on_the_structures_mesh": -0.46, "parting_C4–H5_Å": 2.61, "bonded": "Ir to 3 Ir; C to 1 Ir (×3); C to 2 Ir; H to 2 Ir"}}, "at_the_top": {"bonds_to_the_slab_Å": {"Ir1–Ir(s)": [2.56, 2.67, 2.83], "C2–Ir(s)": [2.15], "C4–Ir(s)": [2.07, 2.26], "H5–Ir(s)": [1.67], "C6–Ir(s)": [2.35], "C14–Ir(s)": [1.99]}, "own_bonds_Å": {"C2–C4": 1.49, "C4–C6": 1.44, "Ir1–C8": 2.12, "C6–C8": 1.47, "Ir1–C10": 2.17, "C2–C10": 1.5, "C8–C10": 1.46, "Ir1–C12": 1.85, "C12–O13": 1.17, "Ir1–C14": 2.08, "C14–O15": 1.19}, "bader_charge_e": -0.35, "bader_charges_e": {"Ir1": 0.46, "C2": -0.09, "C4": -0.19, "C6": -0.08, "C8": -0.09, "C10": -0.09, "C12": 0.91, "O13": -1.12, "C14": 0.81, "O15": -1.12}, "work_function_eV": {"the_layer_alone": 4.24, "with_it": 4.16}, "wavenumbers_cm-1": "719i 51 68 69 73 95 149 162 223 226 289 305 367 411 429 447 455 479 512 526 547 593 616 755 776 796 827 844 912 944 962 999 1033 1144 1201 1262 1280 1325 1776 1896 1949 2965 3078 3090 3108", "to_the_nearest_spectators_Å": ["H7–N(l) 2.91", "O15–N(l) 3.31", "C2–N(l) 3.63"], "structure_Å": "Ir1 0.00 0.00 2.11; C2 -3.04 -0.59 2.06; H3 -3.94 -1.11 2.43; C4 -3.21 0.84 1.69; H5 -4.58 1.33 1.71; C6 -2.25 1.64 2.41; H7 -2.30 2.73 2.51; C8 -1.53 0.78 3.35; H9 -1.19 1.13 4.32; C10 -1.88 -0.60 3.01; H11 -1.79 -1.41 3.74; C12 1.00 -1.02 3.28; O13 1.62 -1.72 3.97; C14 1.20 1.70 2.09; O15 1.62 2.42 2.93; Ir(s) -0.29 -1.16 -0.16; Ir(s) -1.61 1.31 0.17; Ir(s) 1.14 1.37 0.12; Ir(s) -2.98 -1.09 -0.04; Ir(s) -4.40 1.27 0.05; N(l) -4.35 4.35 1.23; N(l) 2.36 5.18 1.24; N(l) -3.01 -4.13 1.23"}}, "doubts": ["Some of these results are doubtful; see the notes after them."], "notes_on_the_results": {"doubts": ["IrCp(CO)2* has a ring that lies on the surface, and holds its Ir by only one carbon, so it's well on the way to splitting.", "IrCp(CO)2* on the clean face has a ring that lies on the slab, and holds its Ir by only one carbon, so it's well on the way to splitting."]}, "run_times": ["a search for a fragment's layers with the learned potential PET-MAD (200 atoms): 5,851 s on 16 vCPUs (AMD EPYC).", "anneals by molecular dynamics, and relaxations with a learned potential, and not DFT (162 atoms): 202 s on one shared H100.", "relaxations with a learned potential, and not DFT (162 atoms): 1 s on one shared H100.", "rev-vdW-DF2 relaxation of a slab in our DFT code, 5 runs (162 atoms): 219 to 347 s each on 16 vCPUs (AMD EPYC, Intel Xeon).", "a run of our DFT code that needed more memory, 3 runs (162 to 177 atoms): 295 to 478 s each on 16 vCPUs (AMD EPYC, Intel Xeon).", "rev-vdW-DF2 single point on a slab in our DFT code, with a search for lower electronic states, 3 runs (162 to 177 atoms): 738 to 880 s each on 32 vCPUs (AMD EPYC).", "a search for a fragment's poses with the learned potential PET-MAD (165 atoms): 2,507 s on 16 vCPUs (AMD EPYC).", "a search for a step's saddles with the learned potential PET-MAD, 2 runs (165 to 177 atoms): 1,190 to 1,888 s each on 16 vCPUs (AMD EPYC).", "a search for a fragment's poses among spectators with the learned potential PET-MAD (177 atoms): 1,899 s on 16 vCPUs (Intel Xeon).", "rev-vdW-DF2 search for a saddle and its ends in our DFT code, with the learned potential PET-MAD choosing the steps (177 atoms): 2,991 s on 16 vCPUs (AMD EPYC).", "r²SCAN+rVV10 single point on a slab in our DFT code, with a search for lower electronic states, 2 runs (162 to 177 atoms): 605 to 2,867 s each on 16 vCPUs (AMD EPYC, Intel Xeon).", "optB88-vdW single point on a slab in our DFT code, with a search for lower electronic states, 2 runs (162 to 177 atoms): 221 to 461 s each on 16 vCPUs (AMD EPYC, Intel Xeon).", "RPBE single point on a slab in our DFT code, with a search for lower electronic states, 2 runs (162 to 177 atoms): 182 to 232 s each on 16 vCPUs (AMD EPYC, Intel Xeon).", "rev-vdW-DF2 single point on a slab in our DFT code, with a search for lower electronic states (162 atoms): 107 s on 16 vCPUs (AMD EPYC).", "rev-vdW-DF2 force constants of an adsorbate by finite differences in our DFT code, 3 runs (177 atoms): 1,945 to 8,893 s each on 16 vCPUs (AMD EPYC, Intel Xeon)."]}